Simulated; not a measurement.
{"formula": "Ba2SeCl2", "space_group": "P-3m1", "property": "relaxed structure and formation energy", "method": {"name": "r²SCAN+rVV10", "program": "dft"}, "notes": ["A learned potential took the relaxation's first steps, and DFT finished it. No distortion of lower symmetry was looked for, except any that an order of spins or orbitals brings, so the crystal may be unstable against one.", "The hull is built from a list of measured and predicted phases of these elements, in the same method. Most of those were relaxed by a learned potential and then loosely by DFT, which in a few left the potential's cell as it was.", "The formation energy is relative to bcc Ba, trigonal Se and Cl₂ molecules.", "Our list of phases has no other structure of this formula, so none was compared.", "The gap in r²SCAN+rVV10 is typically 20 to 30% too narrow, by our tests."], "values": {"formation_energy_eV_per_atom": -2.74, "energy_above_hull_meV_per_atom": 36, "cohesive_energy_eV_per_atom": 4.7, "band_gap_eV": 3.68, "gap_is_direct": false, "least_direct_gap_eV": 3.73, "density_g_per_cm3": 4.18, "volume_Å3_per_atom": 33.69, "magnetic_order": "none", "dimensions_of_bonding": 3, "is_polar": false, "nearest_neighbours_Å": {"Ba–Cl": 3.08, "Ba–Se": 3.37}, "neighbours": {"Ba": "4 Cl (3 at 3.08 and 1 at 3.24 Å) and 3 Se at 3.37 Å", "Se": "6 Ba at 3.37 Å", "Cl": "4 Ba (3 at 3.08 and 1 at 3.24 Å)"}, "lowest_mixture_of_other_formulas": [{"formula": "BaCl2", "space_group": "Pnma", "share_of_atoms": 0.6, "formation_energy_eV_per_atom": -3.03, "structure_is_from": "the Materials Project"}, {"formula": "BaSe", "space_group": "Fm-3m", "share_of_atoms": 0.4, "formation_energy_eV_per_atom": -2.395, "structure_is_from": "the Materials Project"}], "energy_above_that_mixture_meV_per_atom": 36}, "structure": {"cell": {"a": 4.918, "c": 8.041}, "sites": [["Ba", "2d", "1/3", "2/3", 0.2254], ["Se", "1a", 0, 0, 0], ["Cl", "2d", "1/3", "2/3", 0.6278]], "relaxed_in": "r²SCAN+rVV10", "before_relaxation": {"source": "a calculated one, made by putting other elements into a structure from the Materials Project or the Crystallography Open Database and relaxing it with the learned potential PET-OMat", "space_group": "P-3m1", "cell": {"a": 4.975, "c": 8.203}, "sites": [["Ba", "2d", "1/3", "2/3", 0.2244], ["Se", "1a", 0, 0, 0], ["Cl", "2d", "1/3", "2/3", 0.6294]]}}, "notes_on_the_results": {"notes": ["Through its 3 Se and 4 Cl, Ba shares edges with 12 Ba, and corners with 3 Ba.", "The relaxed crystal is itself among the listed phases, one from Alexandria.", "No moments survive from a start with parallel spins.", "The band gap is indirect, from Γ to M. The least direct gap lies at M."], "on_the_method": {"known_error": "On compounds with a large volume per atom in our tests, it missed measured formation enthalpies by 0.06 eV per atom and volumes by 1.7% on average. Its competing phases and elements may have used any of our builds. Put on one zero, their energies agreed within 0.13 meV per atom in nine of ten, but about one magnetic run in fifty ended in another state."}}, "run_times": {"relaxation_and_ground_state": ["r²SCAN+rVV10 single point, 2 runs (5 atoms): 6 s (75 k-points, spin-polarised) and 8 s (288 k-points) on 4 vCPUs (Intel Xeon).", "r²SCAN+rVV10 relaxation (5 atoms, 75 k-points, 5 steps): 12 s on 4 vCPUs (Intel Xeon).", "r²SCAN+rVV10 single point with band energies, 3 runs (5 atoms, 75 k-points): from 7 s (bands at 68 k-points) to 9 s (bands at 43 k-points) on 4 vCPUs (Intel Xeon), summing to 23 s.", "Together these used 3.3 vCPU-minutes."]}}